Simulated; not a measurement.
{"series": "Exchange of Cp in MCp(C2H4)2 with H2, in the gas", "what_changes": "the central atom, M", "about": "These values are gathered from the members' own records, and the series may have further members that aren't given here. A pair of members is compared in the methods that have both. The methods disagree on it if two put it in opposite orders, each by more than any stated margin, and it's otherwise too close to tell if one is within that margin. Signs are counted likewise. A percentage is null where the mean size is within the margin. Agreement between methods doesn't show that they're right.", "quantities": [{"quantity": "the reaction's enthalpy at 298 K, in kJ/mol", "methods_and_checks": ["Single points, in Gaussian bases, on PBE0-D3(BJ) structures, with shared vibrational and spin–orbit terms. CCSD(T) is in a triple-zeta basis, with MP2's correction to quadruple zeta. A member may never have been made. The check that follows covers only the members that are marked as within it. On 30 measured exchange enthalpies (nearly all the mean, per ligand, of replacing all of a centre's halides, methyls or hydrides with HF or water), ωB97M-V is off by a mean of 5 kJ/mol (11%), and passes the marks that were set beforehand."], "members": [{"member": "CoCp(C2H4)2", "note": "ωB97M-V's reaction energy is 95 kJ/mol below CCSD(T)'s 228 (both electronic), so the main value is unsure. The methods disagree on the spin of CoH(C2H4)2: the singlet is lower in ωB97M(2). Every value is for the triplet. CCSD(T) is unsure for CoCp(C2H4)2, whose T1 diagnostic is 0.042. Its own record has more doubts.", "ωB97M-V": 133.0, "PBE0-D3(BJ)": 127.8, "r²SCAN-D4": 183.0, "ωB97M(2)": 346.5, "CCSD(T)": 227.7}, {"member": "RhCp(C2H4)2", "note": "The reaction energy by ωB97M(2) lies 36 kJ/mol outside the range of ωB97M-V, PBE0-D3(BJ) and r²SCAN-D4. Either side may be wrong, as where one determinant describes a species badly.", "ωB97M-V": 166.3, "PBE0-D3(BJ)": 162.2, "r²SCAN-D4": 166.7, "ωB97M(2)": 202.6, "CCSD(T)": 182.1}, {"member": "IrCp(C2H4)2", "ωB97M-V": 194.0, "PBE0-D3(BJ)": 185.4, "r²SCAN-D4": 176.6, "ωB97M(2)": 221.4, "CCSD(T)": 195.8}], "agreement": {"margin": 4.0, "all methods": {"on_each_member's_sign": {"agree": 3, "disagree": 0}, "on_each_pair's_order": {"agree": 1, "disagree": 2}}, "PBE0-D3(BJ) against ωB97M-V": {"on_each_member's_sign": {"agree": 3, "disagree": 0}, "on_each_pair's_order": {"agree": 3, "disagree": 0}, "mean_difference": -5.97, "mean_absolute_difference_as_percent_of_the_mean_size": 3.6, "mean_absolute_difference_in_changes_between_members_as_percent_of_their_mean_size": 7.4}, "r²SCAN-D4 against ωB97M-V": {"on_each_member's_sign": {"agree": 3, "disagree": 0}, "on_each_pair's_order": {"agree": 1, "disagree": 2}, "mean_difference": 11.0, "mean_absolute_difference_as_percent_of_the_mean_size": 13.7, "mean_absolute_difference_in_changes_between_members_as_percent_of_their_mean_size": 110.5}, "ωB97M(2) against ωB97M-V": {"on_each_member's_sign": {"agree": 3, "disagree": 0}, "on_each_pair's_order": {"agree": 1, "disagree": 2}, "mean_difference": 92.4, "mean_absolute_difference_as_percent_of_the_mean_size": 56.2, "mean_absolute_difference_in_changes_between_members_as_percent_of_their_mean_size": 305.1}, "CCSD(T) against ωB97M-V": {"on_each_member's_sign": {"agree": 3, "disagree": 0}, "on_each_pair's_order": {"agree": 1, "disagree": 2}, "mean_difference": 37.4, "mean_absolute_difference_as_percent_of_the_mean_size": 22.8, "mean_absolute_difference_in_changes_between_members_as_percent_of_their_mean_size": 152.3}}}, {"quantity": "the saddle point's enthalpy over the separate reactants at 298 K, in kJ/mol", "methods_and_checks": ["Single points, in Gaussian bases, on PBE0-D3(BJ) structures, with shared vibrational and spin–orbit terms. CCSD(T) is in a triple-zeta basis, with MP2's correction to quadruple zeta. A member may never have been made. The check that follows covers only the members that are marked as within it. A check on 9 measured activation energies (of β-hydride elimination from alkyls of B, Al and Ga, and of the decay of SiH4, Si2H6 and GeH4) missed its marks, as only 5 gave a saddle in PBE0. With ωB97M-V added for such saddles, 9 of the same cases give one, and ωB97M-V is off by a mean of 10 kJ/mol (6.3%), and most on Si2H6, whose saddle lies under its products. Its changes between like molecules are 83% off, and too few are clear for a verdict. Any complex of the two reactants isn't calculated here. Where a Lewis acid meets a base such as NH3 or H2O, the barrier from their complex can be higher by 100 kJ/mol or more."], "members": [{"member": "CoCp(C2H4)2", "note": "The saddle is a singlet, and leads to products of that spin or to their complex. Reaching the triplet product needs a change of spin, and a saddle in that spin may lie lower. Oxidative addition followed by reductive elimination, a common path on a centre with d electrons to spare, wasn't searched. ωB97M-V's reaction energy is 95 kJ/mol below CCSD(T)'s 228 (both electronic), so the main value is unsure. In ωB97M-V, the saddle is a mixture of spins (⟨S²⟩ is 0.86, against 0.00 for a pure singlet), and its energy isn't corrected for that. Its own record has more doubts.", "ωB97M-V": 218.5, "PBE0-D3(BJ)": 188.0, "r²SCAN-D4": 192.2, "ωB97M(2)": 300.7}, {"member": "RhCp(C2H4)2", "note": "Oxidative addition followed by reductive elimination, a common path on a centre with d electrons to spare, wasn't searched. The reaction energy by ωB97M(2) lies 36 kJ/mol outside the range of ωB97M-V, PBE0-D3(BJ) and r²SCAN-D4. Either side may be wrong, as where one determinant describes a species badly.", "ωB97M-V": 170.6, "PBE0-D3(BJ)": 152.3, "r²SCAN-D4": 145.4, "ωB97M(2)": 180.9, "CCSD(T)": 174.8}], "agreement": {"margin": 4.0, "all methods": {"on_each_member's_sign": {"agree": 2, "disagree": 0}, "on_each_pair's_order": {"agree": 1, "disagree": 0}}, "PBE0-D3(BJ) against ωB97M-V": {"on_each_member's_sign": {"agree": 2, "disagree": 0}, "on_each_pair's_order": {"agree": 1, "disagree": 0}, "mean_difference": -24.4, "mean_absolute_difference_as_percent_of_the_mean_size": 12.5, "mean_absolute_difference_in_changes_between_members_as_percent_of_their_mean_size": 25.5}, "r²SCAN-D4 against ωB97M-V": {"on_each_member's_sign": {"agree": 2, "disagree": 0}, "on_each_pair's_order": {"agree": 1, "disagree": 0}, "mean_difference": -25.8, "mean_absolute_difference_as_percent_of_the_mean_size": 13.2, "mean_absolute_difference_in_changes_between_members_as_percent_of_their_mean_size": 2.3}, "ωB97M(2) against ωB97M-V": {"on_each_member's_sign": {"agree": 2, "disagree": 0}, "on_each_pair's_order": {"agree": 1, "disagree": 0}, "mean_difference": 46.2, "mean_absolute_difference_as_percent_of_the_mean_size": 23.8, "mean_absolute_difference_in_changes_between_members_as_percent_of_their_mean_size": 150.1}}}]}